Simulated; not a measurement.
{"material": "amorphous Nb₀.₇Si₀.₃O₂.₃₅ on SiGe", "family": "amorphous insulators on silicon, germanium and other cubic channels", "design": {"channel": "SiGe", "host": "Nb", "guest": "Si", "share": 0.3, "nitrogen": 0}, "what": "band alignment of amorphous Nb₀.₇Si₀.₃O₂.₃₅ and SiGe(001), as the mean of 10 stacks", "method": "A stack is periodic, with two abrupt interfaces on SiGe(001), and has no native oxide, interlayer, hydrogen or fixed charge. The insulator has just enough extra anions to take the electrons of the faces' cut bonds. The channel is an unstrained, ordered cell of eight atoms, and not a random alloy. The insulator was melted and quenched between the faces by the learned potential PET-MAD, with every mass set to 25 u, under restraints that keep the channel whole, its back bonds free of anions, the anions apart and the film unpolarised. Then r²SCAN relaxed it for up to about eight steps at one k-point, with the channel's inner planes held, and lined up the two sides by the potentials at their atoms. The insulator's edges are medians over 6 cells of the glass alone, which PET-MAD quenched and r²SCAN relaxed. They are from PBE0 with 1/ε∞ of exact exchange, in one snapshot of PET-MAD's zero-point and 300 K vibrations. The channel's edges are HSE06's at r²SCAN's lattice, with the valence edge raised as spin–orbit coupling raises r²SCAN's. The code is our DFT code, but for the channel's lattice and spin–orbit shift and the glass's ε∞, which are VASP's. The optical permittivity is from r²SCAN in VASP.", "check_against_measurements": {"summary": "This method failed its check, against internal photoemission from one group on 12 channels and photoemission from seven groups on silicon. Between channels, a change in the insulator's conduction edge over the channel's valence edge was 0.68 eV off (root mean square), where 0.5 was allowed and predicting no change gives 0.70. A change of insulator was 0.69 eV off for electrons, against 0.64, and 0.87 for holes, against 0.92. Without silica, both were about twice as far off as predicting no change. Against internal photoemission, the conduction edges of insulators other than silica lay 0.5 eV too low on silicon, on average, and 0.5 eV too high on germanium. Barriers for holes were 0.7 eV too high on average, and Al₂O₃'s and HfO₂'s on silicon 0.9 to 2.3 eV too high. Nine of the alloy channels weren't compared, SiGe among them. The channel's gap, which the barrier for electrons subtracts, is unchecked, as are the density, the permittivity and the bonds.", "properties": {}}, "caveats": ["The potential feels no long-range field, and it sets where the ions near the interface end up, and so the interface's dipole. Melting eight pairs again in r²SCAN moved their mean barriers by up to 0.7 eV, and the standard errors leave that out.", "A stack has a gap if r²SCAN gives it over 0.3 eV at its one k-point. The others are averaged in, and the mean is unsound if they are the majority.", "By our own rule, a cell is partly crystallised if its cations' strongest Bragg peak is over half a perfect crystal's. Glassy ones have 0.15 to 0.4 of it, and some lie between.", "The hybrid's gaps of these glasses can miss those of real films by about 2 eV either way. Silica's is 9.9 eV against a measured 8.9 (Afanas'ev and Stesmans, 2000)."], "percent_of_stacks_with_a_gap": 60.0, "channel_gap_ev": 0.881, "values": {"electron_barrier_ev": 0.455, "hole_barrier_ev": 4.378, "insulator_gap_ev": 5.714}, "standard_errors_of_sampling": {"electron_barrier_ev": 0.084, "hole_barrier_ev": 0.078, "insulator_gap_ev": 0.088}, "standard_deviation_between_stacks_ev": 0.202, "with_the_glass_edges_from": {"r2scan": {"electron_barrier_ev": -0.351, "hole_barrier_ev": 3.075}, "hse06": {"electron_barrier_ev": -0.051, "hole_barrier_ev": 3.816}, "dielectric_dependent_pbe0_at_rest": {"electron_barrier_ev": 0.52, "hole_barrier_ev": 4.638}}, "partly_crystallised_but_counted_with_the_rest": {"stacks": "0 of 10", "cells_of_the_glass": "0 of 6"}, "definitions": "The barrier for holes is the channel's valence edge less the insulator's, and that for electrons is the insulator's conduction edge less the channel's. By our own rule, the glass's valence edge passes over one filled level for every 20 anions, which in oxides usually puts it 0.2 to 0.7 eV under the highest, and with nitrogen can put it further. Its conduction edge passes over up to as many empty levels that are spread over fewer than ten atoms.", "run_times": ["r²SCAN and HSE06 on the channel's crystal in our DFT code (8 atoms): 40 s on 16 vCPUs (AMD EPYC).", "melt, quench and vibrations of the glass with PET-MAD, 6 runs (104 atoms): 1,826 to 2,383 s each on 4 vCPUs (AMD EPYC, Intel Xeon).", "r²SCAN relaxation of the glass in our DFT code, 6 runs (104 atoms): 190 to 416 s each on 16 vCPUs (AMD EPYC).", "levels of the glass in our DFT code, once with HSE06 and twice with dielectric-dependent PBE0, 6 runs (104 atoms): 345 to 528 s each on 16 vCPUs (AMD EPYC).", "melt and quench of the insulator on the channel with PET-MAD, 10 runs (228 atoms): 919 to 1,543 s each on 16 vCPUs (AMD EPYC).", "r²SCAN relaxation of the stack in our DFT code, 10 runs (228 atoms): 334 to 1,679 s each on 16 vCPUs (AMD EPYC, Intel Xeon)."]}